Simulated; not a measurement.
{"formula": "Na3AgCl4", "space_group": "I4/mmm", "property": "band gap under pressure", "method": {"name": "r²SCAN, from cells of slightly less and more volume with the shape and atoms relaxed, at 0 K", "program": "dft", "known_error": "In our tests of r²SCAN on nine mostly stiff crystals without moments, the gap's dE/d ln V was on average 1.0 eV from the measured one and its dE/dP 7 meV per GPa, though a soft crystal's error per GPa can be many times that."}, "notes": ["The remaining notes are on the crystal's structure and ground state.", "r²SCAN puts Cu's and Ag's filled d levels too high, so such a compound's gap is typically 1 to 2 eV too narrow, and can close."], "caution": "Some of these results are doubtful; see the notes after them.", "structure": {"cell": {"a": 5.588, "c": 11.186}, "sites": [["Na", "2a", 0, 0, 0], ["Na", "4d", 0, 0.5, 0.25], ["Ag", "2b", 0, 0, 0.5], ["Cl", "4c", 0, 0.5, 0], ["Cl", "4e", 0, 0, 0.2509]], "relaxed_in": "r²SCAN", "starting_structure": "a calculated one from the Alexandria database"}, "values": {"gap_slope_with_pressure_meV_per_GPa": -11.0, "gap_slope_with_log_volume_eV": 0.35, "least_direct_gap_slope_with_log_volume_eV": -2.54, "hydrostatic_bulk_modulus_GPa": 32.0}, "ground_state": {"method": "r²SCAN", "program": "dft", "energy_above_hull_meV_per_atom": 1, "band_gap_eV": 2.75, "magnetic_order": "none"}, "notes_on_the_results": {"notes": ["With 2% less and more volume (steps of 0.02 in ln V), and the shape and atoms relaxed, the pressure changes by +0.67 and −0.61 GPa, which is a bulk modulus of 32.0 GPa. Each 1% of volume changes a by 0.34% and c by 0.32%.", "The r²SCAN gap changes by −7 meV when squeezed and by +7 meV when stretched, so dE/d ln V is 0.35 eV and dE/dP is −11.0 meV per GPa.", "The least direct gap changes by +52 meV when squeezed and by −50 meV when stretched, so its dE/d ln V is −2.54 eV and its dE/dP is 79.4 meV per GPa.", "A slope of under 1 eV in the volume is within the method's error, so even its sign is unsure."]}, "run_times": {"this_property": ["r²SCAN relaxation in a fixed cell, 5 runs (8 atoms, 245 k-points): from 13 s (1 step) to 17 s (3 steps) on 4 vCPUs (Intel Xeon), summing to 75 s.", "r²SCAN single point with band energies, 3 runs (8 atoms, 75 k-points): from 8 s (bands at 38 k-points) to 10 s (bands at 41 k-points) on 4 vCPUs (Intel Xeon), summing to 27 s.", "Together these used 6.8 vCPU-minutes."]}}